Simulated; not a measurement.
{"formula": "MnAg3Au4", "space_group": "I4/mmm", "property": "magnetic ground state among collinear orders", "method": {"name": "r²SCAN", "program": "dft", "known_error": "On metals of V to Ni other than oxides and halides in our tests, it told rightly whether a magnet has a net moment or is an antiferromagnet in 82 of 96, made strong magnets' net moments 14% too large on average, and gave moments to 13 of 22 that have no magnetic order. Its competing phases and elements may have used any of our builds. Put on one zero, their energies agreed within 0.13 meV per atom in nine of ten, but about one magnetic run in fifty ended in another state."}, "notes": ["The moments are spins alone, and a site's is that within a sphere whose radius is about 0.4 of its atom's shortest bond.", "The values with spin–orbit coupling rest on a further run, with no atom moved and the spins started along c. All the others leave it out.", "Moments that are too large can reverse the polarisation's sign, as they do in iron.", "In our tests r²SCAN made most magnetic metals' net moments too large, a few by over half. A weak moment can be several times too large, and even a large one may not be real."], "caution": "Some of these results are doubtful; see the notes after them.", "values": {"magnetic_order": "ferromagnetic", "kind_of_order_is_decided_in_this_method": true, "net_moment_μB_per_formula_unit": 4.46, "magnetisation_T": 0.38, "site_moments_μB": {"Mn": 4.33}, "spin_polarisation_at_fermi_level_percent": -6, "with_spin_orbit": {"sizes_of_spin_moments_μB": {"Mn": 4.32}, "net_spin_moment_μB_per_formula_unit": 4.48}, "without_it_on_the_same_k_points": {"sizes_of_spin_moments_μB": {"Mn": 4.33}, "net_spin_moment_μB_per_formula_unit": 4.5}, "list_of_orders": [{"order": "spins opposed in half of the Mn–Mn pairs at 4.11 Å and half at 8.62 Å", "energy_meV_per_magnetic_atom": -4.8}, {"order": "parallel spins", "energy_meV_per_magnetic_atom": 0}, {"order": "spins opposed in all of the Mn–Mn pairs at 4.11 Å and half at 8.62 Å", "energy_meV_per_magnetic_atom": 37}, {"order": "spins opposed in none of the Mn–Mn pairs at 4.11 Å and all at 8.62 Å", "energy_meV_per_magnetic_atom": 39}]}, "structure": {"cell": {"a": 4.117, "c": 16.193}, "sites": [["Mn", "2a", 0, 0, 0], ["Ag", "2b", 0, 0, 0.5], ["Ag", "4e", 0, 0, 0.2511], ["Au", "8g", 0, 0.5, 0.1215]], "relaxed_in": "r²SCAN", "starting_structure": "a calculated one from the Alexandria database"}, "ground_state": {"method": "r²SCAN", "program": "dft", "energy_above_hull_meV_per_atom": 23}, "notes_on_the_results": {"notes": ["By their coarse meshes of k-points, the list's energies can be several meV off.", "The polarisation is averaged over about 0.1 eV, and is negative since it favours the minority spin.", "This is the lowest state found from five collinear starts. The list's distances and energies, per Mn, are from rougher runs with fewer k-points, on the structure relaxed from parallel spins. With the two compared states relaxed and with the full k-points, the best other state lies 9.6 meV per Mn higher. The list leaves out further states, from +39 up."]}}